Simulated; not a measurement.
{"formula": "C8H8ClN3S", "space_group": "P-1", "property": "orbital make-up of the electronic states", "method": {"name": "r²SCAN+rVV10, with Löwdin's projections of the states", "program": "our DFT code", "known_error": "In our tests on 61 crystals, our DFT code and VASP agreed within 0.05 eV on a centre and 1 point on a share nine times in ten, but another choice of orbitals often changes a share by 10 to 60% of itself, and typically moves a centre by 0.1 eV, or by 0.3 for an early metal's d and 0.7 for a metal's p."}, "notes": ["Our DFT code projects the states on free atoms' orbitals, made orthogonal by Löwdin's method, and our own script averages over energy, so counts and shares are approximate.", "A shell's centre is the mean energy of the middle 80% of its filled states, over all its element's atoms, and its marks are the means around their 10% and 90% points. Its count includes its share of the bonds, so a formally empty shell has one too.", "Energies are from the valence-band top, and states are counted down to −12 eV. A shell may have gaps between its marks, so its centre is a mean and needn't be a level. Weight in a distant band can pull a mark far out, and the centre too.", "The shares of the highest filled and the lowest empty state are means over any states that are degenerate with them. Those within 0.3 eV can differ, since a flatter band nearby can outweigh that state.", "The rest of the states lies in shells that aren't named, such as most elements' outer s, or in no orbital, as between the atoms.", "The remaining notes are on the crystal's structure and ground state.", "In a crystal of molecules, the gap in r²SCAN+rVV10 was typically 35 to 45% narrower than by G₀W₀ in our tests."], "caution": "Some of these results are doubtful; see the notes after them.", "values": {"filled_shells": {"C 2p": {"electrons_per_atom": 2.7, "centre_eV": -5.3, "lower_mark_eV": -9.9, "upper_mark_eV": -1.4}, "H 1s": {"electrons_per_atom": 0.6, "centre_eV": -6.9, "lower_mark_eV": -10.8, "upper_mark_eV": -3.2}, "N 2p": {"electrons_per_atom": 3.6, "centre_eV": -5.77, "lower_mark_eV": -10.5, "upper_mark_eV": -1.0}, "S 3p": {"electrons_per_atom": 4.5, "centre_eV": -1.38, "lower_mark_eV": -4.7, "upper_mark_eV": -0.2}, "Cl 3p": {"electrons_per_atom": 5.1, "centre_eV": -3.59, "lower_mark_eV": -6.9, "upper_mark_eV": -1.8}}, "shares_within_0.3_eV_of_the_valence_band_top_percent": {"S 3p": 34, "C 2p": 32, "N 2p": 28, "Cl 3p": 4, "the rest": 1}, "shares_within_0.3_eV_of_the_conduction_band_bottom_percent": {"C 2p": 65, "N 2p": 24, "S 3p": 5, "Cl 3p": 1, "the rest": 5}, "shares_of_the_highest_filled_state_percent": {"N 2p": 35, "S 3p": 29, "C 2p": 29, "Cl 3p": 4, "the rest": 1}, "shares_of_the_lowest_empty_state_percent": {"C 2p": 63, "N 2p": 25, "S 3p": 5, "the rest": 6}}, "structure": {"cell": {"a": 5.604, "b": 7.644, "c": 11.117, "alpha": 84.54, "beta": 76.42, "gamma": 78.2}, "sites": [["C", "2i", 0.033, 0.1673, 0.2894], ["C", "2i", 0.1783, 0.3084, 0.0799], ["C", "2i", 0.2265, 0.1939, 0.1811], ["C", "2i", 0.3387, 0.8809, 0.9251], ["C", "2i", 0.3676, 0.3279, 0.9774], ["C", "2i", 0.3917, 0.7664, 0.0239], ["C", "2i", 0.4183, 0.3162, 0.4458], ["C", "2i", 0.4693, 0.0981, 0.1762], ["H", "2i", -0.0105, 0.3789, 0.0817], ["H", "2i", 0.0785, 0.0543, 0.3533], ["H", "2i", 0.1514, 0.9542, 0.927], ["H", "2i", 0.1903, 0.5478, 0.4064], ["H", "2i", 0.3133, 0.9077, 0.549], ["H", "2i", 0.3304, 0.4137, 0.898], ["H", "2i", 0.499, 0.5139, 0.3182], ["H", "2i", 0.5093, 0.006, 0.2528], ["N", "2i", 0.1836, 0.73, 0.6894], ["N", "2i", 0.348, 0.7804, 0.5875], ["N", "2i", 0.3641, 0.4712, 0.3848], ["S", "2i", 0.211, 0.2353, 0.5642], ["Cl", "2i", 0.1557, 0.7423, 0.1536]], "relaxed_in": "r²SCAN+rVV10", "starting_structure": "a measured one from the Crystallography Open Database"}, "ground_state": {"method": "r²SCAN+rVV10", "program": "our DFT code", "energy_above_hull_meV_per_atom": 273, "magnetic_order": "none"}, "notes_on_the_results": {"notes": ["What a shell has below the lowest energy that is counted, as in the 2s bands of N, O and F, is left out, so its count can be short. That limit may run through a band here, so the marks and centres of H 1s and N 2p may depend on it."]}, "run_times": {"this_property": ["Our DFT code, r²SCAN+rVV10 single point with density of states (42 atoms, 60 k-points, 528-point k-mesh for the density of states): 92 s on 16 vCPUs (AMD EPYC)."]}}